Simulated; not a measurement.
{"formula": "Sc8Cu2In", "space_group": "C2/m", "property": "electric field gradients and quadrupole couplings", "method": {"name": "r²SCAN", "program": "dft", "known_error": "In our tests on 74 crystals, none a known magnet or with a U, 83 quadrupole couplings lay typically 10% from the measured ones, but small ones can be far off, and in four salts with nearly degenerate d orbitals Fe's Mössbauer splittings were mostly 1.6 to 3 times too large."}, "notes": ["The gradients are for atoms at rest. Vzz is the tensor's principal value of largest size. A coupling is the size of eQVzz/h, for the isotope's tabulated quadrupole moment Q (Stone, IAEA, INDC(NDS)-0833, 2021). A site's number counts its element's sites in the structure's order.", "Spin–orbit coupling is left out, which can move the gradients at and beside In. In our tests it moved some heavy elements' by next to nothing, and Bi's in Bi₂Se₃ by over half.", "The gradients are those of the magnetic state, whose order, uneven filling of the orbitals or slight distortion can give a site a gradient or an asymmetry that the structure's symmetry forbids. Where it makes a site's atoms differ, the largest is given. An NQR line leaves out the hyperfine field of that order, which would split it."], "caution": "Some of these results are doubtful; see the notes after them.", "values": {"sites": {"Sc1": {"Vzz_1e21_V_per_m2": 2.23, "asymmetry": 0.82, "isotope": "45Sc", "quadrupole_coupling_size_MHz": 11.8, "highest_NQR_line_MHz": 2.36}, "Sc2": {"Vzz_1e21_V_per_m2": 1.9, "asymmetry": 0.16, "isotope": "45Sc", "quadrupole_coupling_size_MHz": 10.1, "highest_NQR_line_MHz": 2.16}, "Sc3": {"Vzz_1e21_V_per_m2": -2.98, "asymmetry": 0.27, "isotope": "45Sc", "quadrupole_coupling_size_MHz": 15.8, "highest_NQR_line_MHz": 3.37}, "Sc4": {"Vzz_1e21_V_per_m2": 2.06, "asymmetry": 0.83, "isotope": "45Sc", "quadrupole_coupling_size_MHz": 10.9, "highest_NQR_line_MHz": 2.17}, "Cu": {"Vzz_1e21_V_per_m2": 2.92, "asymmetry": 0.94, "Vzz_axis": "at 63° to its shortest bond (to Sc)", "isotope": "63Cu", "quadrupole_coupling_size_MHz": 15.5, "highest_NQR_line_MHz": 8.84}, "In": {"Vzz_1e21_V_per_m2": 3.29, "asymmetry": 0.5, "isotope": "115In", "quadrupole_coupling_size_MHz": 61.5, "highest_NQR_line_MHz": 10.0}}}, "structure": {"cell": {"a": 15.656, "b": 4.632, "c": 7.216, "beta": 115.2}, "sites": [["Sc", "4i", 0.1035, 0, 0.477], ["Sc", "4i", 0.1868, 0, 0.9752], ["Sc", "4i", 0.3228, 0, 0.7326], ["Sc", "4i", 0.4519, 0, 0.2529], ["Cu", "4i", 0.3097, 0, 0.3532], ["In", "2a", 0, 0, 0]], "relaxed_in": "r²SCAN", "starting_structure": "a calculated one from the Alexandria database"}, "ground_state": {"method": "r²SCAN", "program": "dft", "energy_above_hull_meV_per_atom": 45, "magnetic_order": "ferromagnetic", "kind_of_order_is_decided_in_this_method": false}, "notes_on_the_results": {"notes": ["By Löwdin's projections, Cu's d orbitals hold 9.64 electrons, and dxy + dx²−y² − (dxz + dyz)/2 − dz² is 0.00, with z along the axis of Vzz. These counts move charge from anions to cations, so they compare only between sites with like neighbours, and to about 0.03 electron. A positive imbalance makes Vzz more positive, but uneven p orbitals, which aren't counted, often outweigh it.", "At Sc1, Sc2, Sc3, Sc4 and In, a coarser mesh of k-points may change the gradient by up to a quarter, or by 0.04 × 10²¹ V/m² where it is small.", "Where the asymmetry is near 1, Vzz's sign and axis say little.", "The remaining notes are on the crystal's structure and ground state.", "The magnetic order is undecided, since the lowest states are too close to rank with confidence. DFT often gives a metal weak moments that the real one lacks, so this one's may not be real."]}, "run_times": {"this_property": ["r²SCAN single point with electric field gradients, 2 runs (11 atoms, spin-polarised): 51 s (384 k-points) and 2.1 min (972 k-points) on 16 vCPUs (AMD EPYC).", "r²SCAN single point (11 atoms, 384 k-points, spin-polarised): 62 s on 16 vCPUs (AMD EPYC).", "Together these used 63 vCPU-minutes."]}}